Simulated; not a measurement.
{"fragment": "Mo(N(CH3)2)4(NH)", "formula": "MoC8H25N5", "face": "β-Mo₂N(001)", "about": "Part of a network of reactions for the thermal atomic layer deposition of Mo2N on itself. The slab was cut from the crystal at rev-vdW-DF2's lattice (a = 4.244, c = 7.987 Å), and is 10.3 Å thick, with its lowest 67% of atoms held and Mo and N outermost. In rev-vdW-DF2 it had the lowest surface energy of 12 endings with the film's own formula, of 8 low-index faces that aren't polar, each in its smallest cell. In rev-vdW-DF2's tests of this slab with Cl, CO and an adatom, a finer k-mesh than the energies' moved an energy of adsorption by up to 0.03 eV (1.3%), a wider cell (where the site was the same) by 0.01 eV (0.4%), and more held layers by 0.01 eV (0.6%), where the percentages are of those energies' mean size. In rev-vdW-DF2 3.5% of the bulk crystal's phonon modes are imaginary, down to 125i cm⁻¹, so it may distort, though this slab didn't. By that functional's static energies this ending would take up more N wherever the film is stable, so a lone fragment here binds to a face that would probably be partly covered. Vibrations are taken on a rigid slab, so by the reduced mass the stretch of a bond to one of its N, other than H's, can be a quarter or more too low. The film is taken to be this form of the crystal, though it may grow in another, or be amorphous.", "method": "Plane-wave PAW DFT. rev-vdW-DF2 made the structures and vibrations, from starts that learned potentials proposed, and r²SCAN+rVV10, optB88-vdW and RPBE are single points on those structures. optB88-vdW is close kin to rev-vdW-DF2, so their agreement shows little, and RPBE has no dispersion, so it binds large fragments too weakly. A star marks what is adsorbed. Each fragment is alone in its cell on a clean face, where a film that grows is crowded and rough. Energies are electronic, with no zero-point energy unless they say so. The slab is Mo108N54, with its lowest 108 atoms held, in a cell of 1.62 nm² by 30 Å, with a dipole correction. Its k-mesh is 2×2 shifted for structures and 2×2 shifted for energies, which are extrapolated from a Gaussian smearing of 0.2 eV. Each energy had a search for lower electronic states. rev-vdW-DF2's also tested for a magnet, and the other methods have spin only where it found one. Free molecules and solids were relaxed in rev-vdW-DF2 too, in cells and meshes of their own, and each method has one cutoff for them and the slab. Atoms count as bonded within 1.22 times the sum of their covalent radii plus 0.1 Å, and hollows of different stacking aren't told apart. Wavenumbers are with the slab held still, so by the reduced mass the stretch of a bond to one of its atoms is too low, by up to about half where that atom is much the lighter.", "search": "The learned potential PET-MAD relaxed 112 starts, which were made by docking it at random sites. It then tried 96 changes to the lowest. Another learned potential relaxed 144 more starts. DFT relaxed 4 of the proposed structures.", "known_errors": ["Against 9 binding energies of H, O and small molecules on Ru, Rh and Ir, derived from measurements, the mean absolute error was 0.33 eV (29% of the mean size) in rev-vdW-DF2, 0.49 (43%) in r²SCAN+rVV10, 0.33 (29%) in optB88-vdW and 0.29 (25%) in RPBE. In rev-vdW-DF2, all of them were too strong. RPBE's error is mostly that of NH₃ and two alkanes, which it binds too weakly or not at all. In rev-vdW-DF2, 7 differences between them of over 0.2 eV (0.61 on average) were 25% off, and 100% had the right sign. So rev-vdW-DF2 missed our pass mark (0.2 eV and 25%, with differences under 50% off and 85% right in sign). Trends between faces are barely tested. No measured case had a halogen, a precursor or a large ligand, or was on Mo or a compound.", "In all 26 whole reactions that were checked against tabulated enthalpies (of metal halides, carbonyls and RuO₄), all four methods put the way from the gaseous precursor to the film too far uphill, by a mean 1.6 to 1.9 eV a molecule (47% to 57% of the mean size). Their spread doesn't show this error, and how it's shared among the steps is unknown.", "A random 75 early fragments were searched again, about three times as hard and from another seed. In rev-vdW-DF2 that found a state over 0.1 eV lower (3% of a mean formation energy) in 6 of them, by at most 0.8 eV. The larger ones among them had had about 50 to 65 starts on PET-MAD, where later ones have 112."], "first_starts_that_became_something_else_on_PET-MAD": {"Mo(N(CH3)2)3(NH)* + N(CH3)2*": 30, "Mo(N(CH3)2)2(NH)* + 2 N(CH3)2*": 2, "MoH(N(CH3)2)3N* + N(CH3)2*": 2, "Mo(N(CH3)2)3N* + HN(CH3)2*": 1, "others": 2}, "formation_energy_eV": {"reaction": "Mo(solid) + 8 CH4(g) + 5 NH3(g) → Mo(N(CH3)2)4(NH)* + 11 H2(g)", "rev-vdW-DF2": 3.98, "r²SCAN+rVV10": 4.46, "optB88-vdW": 3.51, "RPBE": 9.97, "range": "6.46 eV, 118% of their mean size (0.95 eV without RPBE)", "signs": "agree"}, "in_rev-vdW-DF2": {"bonded": "Mo to 4 Mo; N to 1 Mo (×4); H to 1 Mo", "bonds_to_the_slab_Å": {"Mo1–Mo(s)": [2.92, 2.92, 2.92, 2.98], "N6–Mo(s)": [2.15], "N15–Mo(s)": [2.17], "N33–Mo(s)": [2.18], "H35–Mo(s)": [2.17], "N38–Mo(s)": [2.01]}, "own_bonds_Å": {"Mo1–N6": 2.48, "C2–N6": 1.47, "N6–C7": 1.46, "Mo1–N15": 2.22, "C11–N15": 1.47, "N15–C16": 1.47, "Mo1–N24": 2.04, "C20–N24": 1.45, "N24–C25": 1.45, "Mo1–N33": 2.47, "C29–N33": 1.46, "N33–C34": 1.47, "Mo1–N38": 1.89}, "bader_charge_e": -1.2, "bader_charges_e": {"Mo1": 1.51, "C2": 0.29, "N6": -1.07, "C7": 0.33, "C11": 0.31, "N15": -1.07, "C16": 0.3, "C20": 0.35, "N24": -1.03, "C25": 0.35, "C29": 0.32, "N33": -1.06, "C34": 0.27, "N38": -1.1}, "work_function_eV": {"clean": 4.16, "with_it": 3.42}, "d_band_centre_of_the_bonded_atoms_when_clean_eV": -0.32, "largest_move_of_a_slab_atom_Å": 0.18, "wavenumbers_cm-1": "67 76 90 102 114 118 134 139 145 166 168 177 180 202 220 228 239 245 259 262 269 291 293 300 307 315 324 327 350 372 376 388 437 470 476 488 503 518 523 528 540 612 651 824 891 895 911 943 983 993 998 1027 1037 1042 1052 1059 1069 1073 1091 1093 1096 1103 1114 1140 1157 1170 1174 1209 1331 1341 1357 1367 1368 1375 1385 1394 1398 1400 1406 1414 1416 1420 1426 1429 1431 1437 1441 1447 1448 1453 1462 1518 2518 2650 2736 2805 2816 2830 2836 2838 2848 2849 2858 2873 2883 2908 2909 2911 2917 2933 3055 3061 3067 3079 3146 3199 3303", "poses_and_their_eV_above_it_on_the_structures_mesh": [["Mo to 4 Mo; N to 1 Mo (×4); H to 1 Mo", 0.0], ["Mo to 4 Mo and 1 N; N to 1 Mo (×4)", 0.44], ["Mo to 4 Mo and 1 N; N to 1 Mo (×3); C to 1 Mo; H to 1 Mo; N to 2 Mo", 0.54], ["Mo to 4 Mo and 1 N; N to 1 Mo (×4); H to 1 Mo", 0.72]], "structure_Å": "Mo1 0.00 0.00 1.89; C2 0.75 3.45 2.47; H3 0.36 4.48 2.30; H4 1.74 3.41 1.99; H5 0.90 3.33 3.56; N6 -0.20 2.47 1.93; C7 -1.50 2.96 2.39; H8 -2.31 2.24 2.21; H9 -1.47 3.23 3.46; H10 -1.77 3.93 1.87; C11 -1.42 -2.69 2.65; H12 -2.30 -2.17 2.27; H13 -1.54 -3.78 2.46; H14 -1.35 -2.54 3.75; N15 -0.19 -2.21 2.00; C16 0.87 -3.06 2.57; H17 1.85 -2.81 2.18; H18 0.66 -4.12 2.32; H19 0.90 -2.99 3.68; C20 -0.92 0.75 4.74; H21 -0.50 1.60 5.33; H22 -1.34 0.04 5.48; H23 -1.75 1.14 4.14; N24 0.10 0.12 3.93; C25 1.04 -0.54 4.80; H26 0.54 -1.31 5.43; H27 1.83 -1.03 4.23; H28 1.51 0.18 5.50; C29 2.94 1.02 2.61; H30 3.18 0.82 3.67; H31 2.20 1.82 2.57; H32 3.90 1.41 2.15; N33 2.47 -0.18 1.92; C34 3.52 -1.16 2.23; H35 3.38 -2.16 1.75; H36 3.58 -1.40 3.31; H37 4.52 -0.74 1.95; N38 -1.89 0.03 1.82; H39 -2.61 -0.08 2.55; Mo(s) 2.03 -0.01 -0.20; Mo(s) -2.15 0.01 -0.17; Mo(s) -0.04 2.07 -0.17; Mo(s) -0.14 -2.06 -0.17; Mo(s) 4.19 -2.13 -0.26"}, "run_times": ["a search for a fragment's poses with the learned potential PET-MAD (201 atoms): 1,843 s on 16 vCPUs (AMD EPYC).", "relaxations with a learned potential, and not DFT (201 atoms): 55 s on one shared H100.", "rev-vdW-DF2 relaxation of a slab, 5 runs (162 to 201 atoms): 446 to 2,262 s each on 16 vCPUs (AMD EPYC, Intel Xeon).", "rev-vdW-DF2 single point on a slab, with a search for lower electronic states, 3 runs (162 to 201 atoms): 199 to 1,545 s each on 16 vCPUs (AMD EPYC, Intel Xeon).", "r²SCAN+rVV10 single point on a slab, with a search for lower electronic states, 2 runs (162 to 201 atoms): 353 to 519 s each on 16 vCPUs (AMD EPYC, Intel Xeon).", "optB88-vdW single point on a slab, with a search for lower electronic states, 2 runs (162 to 201 atoms): 121 to 181 s each on 16 vCPUs (AMD EPYC).", "RPBE single point on a slab, with a search for lower electronic states, 2 runs (162 to 201 atoms): 101 to 123 s each on 16 vCPUs (Intel Xeon).", "rev-vdW-DF2 force constants of an adsorbate by finite differences in the DFT code, 7 runs (201 atoms): 1,516 to 5,965 s each on 16 vCPUs (AMD EPYC, Intel Xeon)."]}